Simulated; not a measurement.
{"formula": "NiPd2", "space_group": "Pnma", "property": "electric field gradients and quadrupole couplings", "method": {"name": "r²SCAN", "program": "dft", "known_error": "In our tests on 74 crystals, none a known magnet or with a U, 83 quadrupole couplings lay typically 10% from the measured ones, but small ones can be far off, and in four salts with nearly degenerate d orbitals Fe's Mössbauer splittings were mostly 1.6 to 3 times too large."}, "notes": ["The gradients are those of the magnetic state, whose order, uneven filling of the orbitals or slight distortion can give a site a gradient or an asymmetry that the structure's symmetry forbids.", "The remaining notes are on the crystal's structure and ground state.", "r²SCAN can give a metal moments that are too large, or that the real one lacks, and can choose the wrong order."], "caution": "Some of these results are doubtful; see the notes after them.", "values": {"sites": null}, "structure": {"cell": {"a": 5.379, "b": 3.871, "c": 7.941}, "sites": [["Ni", "4c", 0.1391, 0.25, 0.0892], ["Pd", "4c", 0.0953, 0.25, 0.7647], ["Pd", "4c", 0.1422, 0.25, 0.4217]], "relaxed_in": "r²SCAN", "starting_structure": "a calculated one from the Alexandria database"}, "ground_state": {"method": "r²SCAN", "program": "dft", "energy_above_hull_meV_per_atom": 27, "magnetic_order": "ferromagnetic"}, "notes_on_the_results": {"notes": ["The gradients are for atoms at rest. Vzz is the tensor's principal value of largest size, in 10²¹ V/m², and η its asymmetry. C_Q is the size of eQVzz/h, for ⁶¹Ni, which has spin 3/2 and Q = +162 mb (Stone, IAEA, INDC(NDS)-0833, 2021). A site's number counts its element's sites in the structure's order. None is given as a value, since a gradient at Ni didn't settle.", "The gradient at Ni didn't settle, since its Vzz of about +2.53 changes by 2.47 on a coarser mesh of k-points.", "Vzz at other sites: Pd1 −2.05, Pd2 +1.52. Vzz at Pd is unsure, since it changes much with the k-points.", "At another element's site that isn't called unsure, a coarser mesh of k-points may change the gradient by up to a quarter, or by 0.04 × 10²¹ V/m² where it is small.", "The remaining notes are on the crystal's structure and ground state.", "Another structure of this formula, one from Alexandria in space group I4/mmm, lies 23 meV per atom below the crystal."]}, "run_times": {"this_property": ["r²SCAN single point with electric field gradients, 2 runs (12 atoms, spin-polarised): 58 s (560 k-points) and 2.2 min (1,056 k-points) on 16 vCPUs (AMD EPYC)."]}}